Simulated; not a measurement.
{"molecule": "Co(CO)2(NO)(py)", "what": "How dicarbonyl(nitrosyl)(pyridine)cobalt ionises, takes up an electron and breaks into ions, in the gas", "formula": "C7H5CoN2O3", "ligands": {"CO": "carbonyl", "NO": "nitrosyl", "py": "pyridine"}, "about": "Each species is calculated as one molecule in vacuum, in its lowest form found. Molecules are chosen to fill series, and some have never been made.", "series": ["The ions of Co(CO)2(NO)L (L neutral), in the gas", "Ions by the loss of CO from Co(CO)2(NO)L (L neutral), in the gas", "Ions by the loss of NO from Co(CO)2(NO)L (L neutral), in the gas", "Ions by the loss of L from Co(CO)2(NO)L (L neutral), in the gas"], "method": {"program": "PySCF 2.15.1, with density fitting. Our own code converges most of its orbitals, by direct minimisation, moves the atoms, and does some of its sums in a faster order.", "structures": "Relaxed in ωB97X-D3(BJ) and def2-TZVP (def2-SVP on C and H past 12 atoms), with core potentials beyond Kr, and with diffuse s and p functions for an anion. Differences of its forces gave the harmonic vibrations. Hirshfeld's charges and spins rest on spherical, spin-restricted Hartree–Fock atoms in their ground configurations, with fractional fillings.", "search": "A neutral's shapes, conformers and spins were searched with the learned potential OrbMol-v2, and then with DFT. Each ion was relaxed in its likely spins, first in def2-SVP, from the neutral's structure, from forms that the potential proposed and, with up to 8 atoms, from stretched and bent ones. It's the lowest form that any start reached, even if its bonds changed. Other isomers weren't searched for, and may lie lower. A second search for Co(CO)2(NO)(py)⁻ started with a neutral ligand pulled off.", "energies": "Differences of single points on those structures, with all electrons and scalar relativity (X2C), in x2c-TZVPPall with diffuse s, p and d functions (on H, x2c-TZVPall with a diffuse s). Each electronic state is the lowest found in ωB97X-D3(BJ), and the other methods start from it. Open shells are unrestricted, and so is a singlet where that was found to lower it. The main method is ωB97M-V, whose VV10 term is added after convergence, and B2GP-PLYP is a double hybrid. Each species has the spin that is lowest in ωB97M-V, unless all three other functionals put another lower. PBE0, and r²SCAN more so, tend to spread a hole or an extra electron too widely, which makes such ions too stable. An anion counts only if it holds its electron, in ωB97M-V and at its own structure, since the energy of one that doesn't depends on the basis.", "shared_terms": "Every method's value includes the same spin–orbit shift, from two-component X2C with Boettger's screening, in a split-valence basis, with 30% exact and 70% non-collinear Slater exchange, whose spin part is scaled where a transition metal's spin would otherwise change. In tests that scaling itself lowered a state by up to 0.14 eV (2% of an ionisation energy), and which states had it isn't recorded. The shift can also miss much of a degenerate level's lowering, which matters most in small radicals of heavy metals. Adiabatic values and thresholds are for 0 K, with the same unscaled zero-point energies. Vertical ones have none. An affinity is positive where the anion lies below the neutral.", "neutrals_whose_search_was_refined_in_PBE0-D3(BJ)_in_dft": ["Co(CO)2(NO)(py)", "Co(CO)(NO)(py)", "CO", "NO", "Co(CO)2(NO)", "pyridine"]}, "checks_against_measurements": ["On 24 measured vertical ionisation energies of transition metals' compounds (d⁰ and d¹⁰ halides and oxides, metallocenes and two carbonyls), ωB97M-V is off by a mean of 0.22 eV (2.3%), which passes the limit of 5% that was set beforehand, as do its trends. It had no case like this one, so this counts as unchecked.", "On 23 measured adiabatic ionisation energies of transition metals' compounds (small oxides, carbonyls, Cp compounds and three monofluorides), ωB97M-V is off by a mean of 0.22 eV (2.9%), which passes the limit of 5% that was set beforehand, as do its trends. It had no case like this one, so this counts as unchecked.", "On 36 measured adiabatic electron affinities of transition metals' compounds (mostly oxides and carbonyls, with only two halides), ωB97M-V is off by a mean of 0.20 eV (9.8%), which passes the limit of 12% that was set beforehand, as do its trends. It had no case like this one, so this counts as unchecked.", "On 14 measured vertical detachment energies (two thirds of them of metal halides' closed-shell anions), ωB97M-V is off by a mean of 0.13 eV (2.7%), but that is too few to judge. It gave no value for 1 more. Its mean signed error is -2.0%, and its largest is 0.22 eV. Its differences between related molecules are 17% off, and 5 of the 5 that are clearly not zero have the right sign. The other methods' mean errors are PBE0-D3(BJ) 11.1% on 14, r²SCAN-D4 15.0% on 14, B2GP-PLYP-D3(BJ) 5.4% on 14, CCSD(T) 1.2% on 14.", "On 16 measured thresholds of dissociative ionisation (of halomethanes, three hydrides and three carbonyls), ωB97M-V is off by a mean of 0.25 eV (2.1%), which passes the limit of 3% that was set beforehand, as do its trends. It had no case like this one, so this counts as unchecked.", "Vertical affinities and the other thresholds have no check of their own."], "check_of_the_search": "120 of these molecules, of up to 25 atoms, were drawn at random and calculated again from other starts, with twice the search. Of 63 main-group ones, 59 kept their ionisation energies and adiabatic affinity within 0.05 eV (about 0.5% of an ionisation energy), and in 1 a value changed by over 0.2 eV or only one search found the ion. Of 57 with a transition metal, 54 kept their ionisation energies and adiabatic affinity within 0.05 eV (about 0.5% of an ionisation energy), and in none a value changed by over 0.2 eV or only one search found the ion.", "check_in_a_second_code": "Psi4 1.11 repeated ωB97M-V's single points for 56 small molecules drawn at random, from its own first guess and with no search for the electronic state. Of 99 adiabatic ionisation energies and affinities, 88 agree within 0.02 eV (about 0.2% of an ionisation energy, or 1% of an affinity), and 9 differ by over 0.1 eV. In 8 of those Psi4's total energies are the higher, as they would be if it stopped in a higher state. The median difference is 0.3 meV. ", "doubts": ["Some of these results are doubtful; see the notes after them."], "ionisation": {"vertical_ionisation_energy": {"eV": {"ωB97M-V": 6.94, "PBE0-D3(BJ)": 7.06, "r²SCAN-D4": 7.29, "B2GP-PLYP-D3(BJ)": 7.66}, "agreement": "They agree on its sign, and span 0.72 eV (10% of ωB97M-V's).", "of_which_eV": {"spin–orbit": 0.0}}, "adiabatic_ionisation_energy": {"eV": {"ωB97M-V": 6.38, "PBE0-D3(BJ)": 6.6, "r²SCAN-D4": 7.1, "B2GP-PLYP-D3(BJ)": 7.27}, "agreement": "They agree on its sign, and span 0.89 eV (14% of ωB97M-V's).", "of_which_eV": {"zero-point": -0.02, "spin–orbit": 0.0}}, "the_ion's_relaxation_from_the_neutral's_structure_in_ωB97M-V_eV": -0.55, "the_orbital_that_is_emptied_in_ωB97M-V": {"percent_on": {"Co 3d": 52, "N 2p": 21, "O 2p": 16, "C 2p": 6}, "rms_radius_Å": 1.6, "note": "One of the two states is a broken-symmetry singlet, which can make this orbital too local.", "without_that_electron_it_is_a": "doublet"}}, "attachment": {"vertical_electron_affinity": {"eV": {"ωB97M-V": 0.12, "PBE0-D3(BJ)": 0.25, "r²SCAN-D4": 0.54, "B2GP-PLYP-D3(BJ)": -0.07}, "agreement": "They disagree on its sign, and span 0.61 eV (508% of ωB97M-V's).", "of_which_eV": {"spin–orbit": 0.0}}, "adiabatic_electron_affinity": {"the_ion_is": "loosely held pieces", "eV": {"ωB97M-V": 0.85, "PBE0-D3(BJ)": 1.01, "r²SCAN-D4": 1.13, "B2GP-PLYP-D3(BJ)": 0.8}, "agreement": "They agree on its sign, and span 0.33 eV (39% of ωB97M-V's).", "of_which_eV": {"zero-point": 0.06, "spin–orbit": 0.0}}, "anion's_vertical_detachment_energy": {"the_ion_is": "loosely held pieces", "eV": {"ωB97M-V": 2.29, "PBE0-D3(BJ)": 2.41, "r²SCAN-D4": 2.56, "B2GP-PLYP-D3(BJ)": 2.14}, "agreement": "They agree on its sign, and span 0.42 eV (18% of ωB97M-V's).", "of_which_eV": {"spin–orbit": 0.0}}, "the_ion's_relaxation_from_the_neutral's_structure_in_ωB97M-V_eV": -0.66, "the_extra_electron's_orbital_in_the_relaxed_anion_in_ωB97M-V": {"percent_on": {"Co 3d": 87, "Co 4s": 11}, "rms_radius_Å": 1.0, "note": "One of the two states is a broken-symmetry singlet, which can make this orbital too local.", "without_that_electron_it_is_a": "singlet"}, "notes": ["Co(CO)2(NO)(py)⁻ has 1 stretched or broken Co–N bond (6.28 Å). Without the long bond, its pieces are C2CoNO3 (Hirshfeld charge -0.91) and C5H5N (Hirshfeld charge -0.09).", "A spectrum is unlikely to show the adiabatic value, since that form is so unlike the neutral, and a barrier may lie between them.", "In the search's def2-SVP, the lowest form with the neutral's bonds is a doublet 0.3 eV higher, which may not be a minimum."]}, "breaking": {"a_threshold_is": "The least energy that an electron has to bring, for two parts at rest in their lowest forms. An ion can appear later than that, since no barrier or rate of breaking is calculated, and attachment happens only at the molecule's resonances, which aren't calculated either. A negative threshold means that the step gives out energy. To break a bond into neutrals or an ion pair, an electron usually has to excite the molecule first, which can take several eV more than the energy given. Only the breaks that are listed were calculated, and another, such as one within a ligand or the loss of H2 or HX, may need less.", "breaks": [{"parts": [{"species": "Co(CO)(NO)(py)", "name": "carbonyl(nitrosyl)(pyridine)cobalt", "spins": {"Co(CO)(NO)(py)": "singlet", "Co(CO)(NO)(py)⁺": "doublet", "Co(CO)(NO)(py)⁻": "doublet"}, "in_ωB97M-V_eV": {"adiabatic ionisation energy": 6.2, "adiabatic electron affinity": 0.9}}, {"species": "CO", "name": "carbon monoxide", "spins": {"CO": "singlet", "CO⁺": "doublet"}, "in_ωB97M-V_eV": {"adiabatic ionisation energy": 14.21}, "notes": ["No form of CO⁻ was found that holds its electron and lies less than 1 eV above CO, in ωB97X-D3(BJ) and without zero-point energy."]}], "thresholds": [{"bond dissociation energy at 0 K": "Co(CO)2(NO)(py) → Co(CO)(NO)(py) + CO", "eV": {"ωB97M-V": 1.01, "PBE0-D3(BJ)": 1.27, "r²SCAN-D4": 1.67, "B2GP-PLYP-D3(BJ)": 1.84}, "agreement": "They agree on its sign, and span 0.83 eV (82% of ωB97M-V's).", "of_which_eV": {"zero-point": -0.09, "spin–orbit": 0.0}}, {"dissociative ionisation": "e⁻ + Co(CO)2(NO)(py) → Co(CO)(NO)(py)⁺ + CO + 2 e⁻", "eV": {"ωB97M-V": 7.22, "PBE0-D3(BJ)": 7.59, "r²SCAN-D4": 8.38, "B2GP-PLYP-D3(BJ)": 7.81}, "agreement": "They agree on its sign, and span 1.16 eV (16% of ωB97M-V's).", "of_which_eV": {"zero-point": -0.1, "spin–orbit": 0.0}, "dissociation_energy_of_Co(CO)2(NO)(py)⁺_into_these_in_ωB97M-V_eV": 0.84}, {"dissociative ionisation": "e⁻ + Co(CO)2(NO)(py) → Co(CO)(NO)(py) + CO⁺ + 2 e⁻", "eV": {"ωB97M-V": 15.23, "PBE0-D3(BJ)": 15.25, "r²SCAN-D4": 15.5, "B2GP-PLYP-D3(BJ)": 15.87}, "agreement": "They agree on its sign, and span 0.64 eV (4% of ωB97M-V's).", "of_which_eV": {"zero-point": -0.09, "spin–orbit": 0.0}, "dissociation_energy_of_Co(CO)2(NO)(py)⁺_into_these_in_ωB97M-V_eV": 8.85}, {"dissociative attachment": "e⁻ + Co(CO)2(NO)(py) → Co(CO)(NO)(py)⁻ + CO", "eV": {"ωB97M-V": 0.12, "PBE0-D3(BJ)": 0.2, "r²SCAN-D4": 0.34, "B2GP-PLYP-D3(BJ)": 1.31}, "agreement": "They agree on its sign, and span 1.19 eV (992% of ωB97M-V's).", "of_which_eV": {"zero-point": -0.19, "spin–orbit": 0.0}, "dissociation_energy_of_Co(CO)2(NO)(py)⁻_into_these_in_ωB97M-V_eV": 0.96}, {"ion pair": "e⁻ + Co(CO)2(NO)(py) → Co(CO)(NO)(py)⁻ + CO⁺ + e⁻", "eV": {"ωB97M-V": 14.33, "PBE0-D3(BJ)": 14.18, "r²SCAN-D4": 14.18, "B2GP-PLYP-D3(BJ)": 15.33}, "agreement": "They agree on its sign, and span 1.15 eV (8% of ωB97M-V's).", "of_which_eV": {"zero-point": -0.19, "spin–orbit": 0.0}}]}, {"parts": [{"species": "Co(CO)2(py)", "name": "dicarbonyl(pyridine)cobalt", "spins": {"Co(CO)2(py)": "doublet", "Co(CO)2(py)⁺": "triplet", "Co(CO)2(py)⁻": "singlet"}, "in_ωB97M-V_eV": {"adiabatic ionisation energy": 5.37, "adiabatic electron affinity": 0.62}}, {"species": "NO", "name": "nitric oxide", "spins": {"NO": "doublet", "NO⁺": "singlet", "NO⁻": "triplet"}, "in_ωB97M-V_eV": {"adiabatic ionisation energy": 9.35, "adiabatic electron affinity": 0.11}}], "thresholds": [{"bond dissociation energy at 0 K": "Co(CO)2(NO)(py) → Co(CO)2(py) + NO", "eV": {"ωB97M-V": 1.77, "PBE0-D3(BJ)": 1.95, "r²SCAN-D4": 2.51, "B2GP-PLYP-D3(BJ)": 2.1}, "agreement": "They agree on its sign, and span 0.74 eV (42% of ωB97M-V's).", "of_which_eV": {"zero-point": -0.08, "spin–orbit": -0.01}}, {"dissociative ionisation": "e⁻ + Co(CO)2(NO)(py) → Co(CO)2(py)⁺ + NO + 2 e⁻", "eV": {"ωB97M-V": 7.15, "PBE0-D3(BJ)": 7.57, "r²SCAN-D4": 8.64, "B2GP-PLYP-D3(BJ)": 7.21}, "agreement": "They agree on its sign, and span 1.49 eV (21% of ωB97M-V's).", "of_which_eV": {"zero-point": -0.09, "spin–orbit": -0.01}, "dissociation_energy_of_Co(CO)2(NO)(py)⁺_into_these_in_ωB97M-V_eV": 0.77}, {"dissociative ionisation": "e⁻ + Co(CO)2(NO)(py) → Co(CO)2(py) + NO⁺ + 2 e⁻", "eV": {"ωB97M-V": 11.12, "PBE0-D3(BJ)": 11.52, "r²SCAN-D4": 12.1, "B2GP-PLYP-D3(BJ)": 11.44}, "agreement": "They agree on its sign, and span 0.98 eV (9% of ωB97M-V's).", "of_which_eV": {"zero-point": -0.05, "spin–orbit": 0.0}, "dissociation_energy_of_Co(CO)2(NO)(py)⁺_into_these_in_ωB97M-V_eV": 4.74}, {"dissociative attachment": "e⁻ + Co(CO)2(NO)(py) → Co(CO)2(py)⁻ + NO", "eV": {"ωB97M-V": 1.15, "PBE0-D3(BJ)": 1.16, "r²SCAN-D4": 1.32, "B2GP-PLYP-D3(BJ)": 1.9}, "agreement": "They agree on its sign, and span 0.75 eV (65% of ωB97M-V's).", "of_which_eV": {"zero-point": -0.2, "spin–orbit": -0.01}, "dissociation_energy_of_Co(CO)2(NO)(py)⁻_into_these_in_ωB97M-V_eV": 2.0}, {"dissociative attachment": "e⁻ + Co(CO)2(NO)(py) → Co(CO)2(py) + NO⁻", "eV": {"ωB97M-V": 1.66, "PBE0-D3(BJ)": 1.75, "r²SCAN-D4": 2.22, "B2GP-PLYP-D3(BJ)": 2.04}, "agreement": "They agree on its sign, and span 0.56 eV (34% of ωB97M-V's).", "of_which_eV": {"zero-point": -0.12, "spin–orbit": 0.0}, "dissociation_energy_of_Co(CO)2(NO)(py)⁻_into_these_in_ωB97M-V_eV": 2.51}, {"ion pair": "e⁻ + Co(CO)2(NO)(py) → Co(CO)2(py)⁺ + NO⁻ + e⁻", "eV": {"ωB97M-V": 7.04, "PBE0-D3(BJ)": 7.37, "r²SCAN-D4": 8.34, "B2GP-PLYP-D3(BJ)": 7.15}, "agreement": "They agree on its sign, and span 1.30 eV (18% of ωB97M-V's).", "of_which_eV": {"zero-point": -0.12, "spin–orbit": 0.0}}]}, {"parts": [{"species": "Co(CO)2(NO)", "name": "dicarbonyl(nitrosyl)cobalt", "spins": {"Co(CO)2(NO)": "singlet", "Co(CO)2(NO)⁺": "doublet", "Co(CO)2(NO)⁻": "doublet"}, "in_ωB97M-V_eV": {"adiabatic ionisation energy": 7.26, "adiabatic electron affinity": 1.56}}, {"species": "pyridine", "name": "pyridine", "spins": {"pyridine": "singlet", "pyridine⁺": "doublet"}, "in_ωB97M-V_eV": {"adiabatic ionisation energy": 9.12}, "notes": ["No form of pyridine⁻ was found that holds its electron and lies less than 1 eV above pyridine, in ωB97X-D3(BJ) and without zero-point energy."]}], "thresholds": [{"bond dissociation energy at 0 K": "Co(CO)2(NO)(py) → Co(CO)2(NO) + pyridine", "eV": {"ωB97M-V": 1.07, "PBE0-D3(BJ)": 1.12, "r²SCAN-D4": 1.3, "B2GP-PLYP-D3(BJ)": 1.23}, "agreement": "They agree on its sign, and span 0.23 eV (21% of ωB97M-V's).", "of_which_eV": {"zero-point": -0.06, "spin–orbit": 0.0}}, {"dissociative ionisation": "e⁻ + Co(CO)2(NO)(py) → Co(CO)2(NO)⁺ + pyridine + 2 e⁻", "eV": {"ωB97M-V": 8.33, "PBE0-D3(BJ)": 8.69, "r²SCAN-D4": 9.4, "B2GP-PLYP-D3(BJ)": 8.52}, "agreement": "They agree on its sign, and span 1.07 eV (13% of ωB97M-V's).", "of_which_eV": {"zero-point": -0.07, "spin–orbit": 0.0}, "dissociation_energy_of_Co(CO)2(NO)(py)⁺_into_these_in_ωB97M-V_eV": 1.95}, {"dissociative ionisation": "e⁻ + Co(CO)2(NO)(py) → Co(CO)2(NO) + pyridine⁺ + 2 e⁻", "eV": {"ωB97M-V": 10.19, "PBE0-D3(BJ)": 10.06, "r²SCAN-D4": 10.12, "B2GP-PLYP-D3(BJ)": 10.35}, "agreement": "They agree on its sign, and span 0.29 eV (3% of ωB97M-V's).", "of_which_eV": {"zero-point": -0.12, "spin–orbit": 0.0}, "dissociation_energy_of_Co(CO)2(NO)(py)⁺_into_these_in_ωB97M-V_eV": 3.81}, {"dissociative attachment": "e⁻ + Co(CO)2(NO)(py) → Co(CO)2(NO)⁻ + pyridine", "eV": {"ωB97M-V": -0.49, "PBE0-D3(BJ)": -0.65, "r²SCAN-D4": -0.75, "B2GP-PLYP-D3(BJ)": -0.45}, "agreement": "They agree on its sign, and span 0.30 eV (61% of ωB97M-V's).", "of_which_eV": {"zero-point": -0.07, "spin–orbit": 0.0}, "dissociation_energy_of_Co(CO)2(NO)(py)⁻_into_these_in_ωB97M-V_eV": 0.35}, {"ion pair": "e⁻ + Co(CO)2(NO)(py) → Co(CO)2(NO)⁻ + pyridine⁺ + e⁻", "eV": {"ωB97M-V": 8.63, "PBE0-D3(BJ)": 8.3, "r²SCAN-D4": 8.07, "B2GP-PLYP-D3(BJ)": 8.68}, "agreement": "They agree on its sign, and span 0.61 eV (7% of ωB97M-V's).", "of_which_eV": {"zero-point": -0.12, "spin–orbit": 0.0}}]}], "notes": ["In ωB97M-V the lowest dissociative ionisation here is e⁻ + Co(CO)2(NO)(py) → Co(CO)2(py)⁺ + NO + 2 e⁻, at 7.15 eV. Another is lower in r²SCAN-D4.", "In ωB97M-V the lowest dissociative attachment here is e⁻ + Co(CO)2(NO)(py) → Co(CO)2(NO)⁻ + pyridine, at -0.49 eV. It's the lowest in the other methods too."]}, "structures": [{"species": "Co(CO)2(NO)(py)", "spin": "singlet", "⟨S²⟩_in_ωB97M-V": 1.14, "in_ωB97X-D3(BJ)": {"parts": [{"part": "Co", "count": 1, "Hirshfeld_charge_e": 0.02, "Hirshfeld_spin": 1.3}, {"part": "CO", "count": 2, "distances_Å": {"Co–C": 1.839}, "Hirshfeld_charge_e": -0.02, "Hirshfeld_spin": -0.05}, {"part": "NO", "count": 1, "distances_Å": {"Co–N": 1.715}, "Hirshfeld_charge_e": -0.22, "Hirshfeld_spin": -1.22}, {"part": "py", "count": 1, "distances_Å": {"Co–N": 2.088}, "Hirshfeld_charge_e": 0.24, "Hirshfeld_spin": 0.01}], "angles_degrees": {"C–Co–C": [104], "C–Co–N": [100, 119], "N–Co–N": [111]}, "zero_point_energy_eV": 3.124, "atoms_Å": "Co 0.000 0.000 0.000; C -1.094 -1.100 -0.987; O -1.746 -1.765 -1.648; C -1.080 1.431 0.415; O -1.723 2.348 0.636; N 1.600 0.287 -0.547; O 2.697 0.485 -0.928; C 1.165 -1.274 2.415; C 1.260 -1.932 3.638; C 0.089 -2.326 4.282; C -1.133 -2.045 3.674; C -1.134 -1.382 2.451; N -0.010 -1.003 1.831; H 2.055 -0.946 1.873; H 2.243 -2.129 4.071; H 0.128 -2.845 5.244; H -2.080 -2.333 4.136; H -2.069 -1.141 1.939"}}, {"species": "Co(CO)2(NO)(py)⁺", "spin": "doublet", "⟨S²⟩_in_ωB97M-V": 1.51, "starts_relaxed": {"by the learned potential": 26, "by DFT": 3}, "in_ωB97X-D3(BJ)": {"parts": [{"part": "Co", "count": 1, "Hirshfeld_charge_e": 0.19, "Hirshfeld_spin": 1.76}, {"part": "CO", "count": 1, "distances_Å": {"Co–C": 1.967}, "Hirshfeld_charge_e": 0.17, "Hirshfeld_spin": 0.01}, {"part": "CO", "count": 1, "distances_Å": {"Co–C": 1.941}, "Hirshfeld_charge_e": 0.16, "Hirshfeld_spin": 0.01}, {"part": "NO", "count": 1, "distances_Å": {"Co–N": 1.799}, "Hirshfeld_charge_e": 0.12, "Hirshfeld_spin": -0.83}, {"part": "py", "count": 1, "distances_Å": {"Co–N": 2.036}, "Hirshfeld_charge_e": 0.37, "Hirshfeld_spin": 0.05}], "angles_degrees": {"C–Co–C": [99], "C–Co–N": [102, 103, 104, 109], "N–Co–N": [134]}, "zero_point_energy_eV": 3.106, "atoms_Å": "Co 0.000 0.000 0.000; C -0.716 -1.675 -0.741; O -1.139 -2.651 -1.107; C -1.637 1.042 0.027; O -2.580 1.657 0.026; N 1.032 0.583 -1.354; O 1.244 1.068 -2.361; C 1.601 -0.519 2.389; C 1.929 -0.810 3.707; C 0.898 -1.007 4.626; C -0.424 -0.905 4.188; C -0.664 -0.608 2.853; N 0.327 -0.419 1.965; H 2.382 -0.361 1.640; H 2.978 -0.881 4.003; H 1.121 -1.237 5.671; H -1.263 -1.052 4.871; H -1.685 -0.520 2.474"}}, {"species": "Co(CO)2(NO)(py)⁻", "spin": "doublet", "⟨S²⟩_in_ωB97M-V": 1.38, "starts_relaxed": {"by the learned potential": 26, "by DFT": 7}, "in_ωB97X-D3(BJ)": {"parts": [{"part": "Co", "count": 1, "Hirshfeld_charge_e": -0.11, "Hirshfeld_spin": -0.77}, {"part": "CO", "count": 2, "distances_Å": {"Co–C": 1.763}, "Hirshfeld_charge_e": -0.23, "Hirshfeld_spin": 0.23}, {"part": "NO", "count": 1, "distances_Å": {"Co–N": 1.708}, "Hirshfeld_charge_e": -0.34, "Hirshfeld_spin": 1.28}, {"part": "py", "count": 1, "distances_Å": {"Co–N": 6.278}, "Hirshfeld_charge_e": -0.09, "Hirshfeld_spin": 0.04}], "angles_degrees": {"C–Co–C": [101], "C–Co–N": [100, 101, 129], "N–Co–N": [71]}, "zero_point_energy_eV": 3.064, "atoms_Å": "Co 0.000 0.000 0.000; C -1.446 -0.725 -0.701; O -2.417 -1.189 -1.144; C -0.632 1.544 0.571; O -1.075 2.550 0.954; N 1.573 -0.650 0.149; O 2.660 -1.131 0.303; C 1.286 -2.870 4.459; C 0.982 -2.155 3.299; C -0.306 -1.635 3.157; C -1.223 -1.859 4.185; C -0.813 -2.588 5.303; N 0.415 -3.090 5.449; H 2.290 -3.290 4.600; H 1.730 -2.001 2.517; H -0.570 -1.067 2.256; H -2.244 -1.473 4.122; H -1.513 -2.779 6.127"}}], "notes_on_the_results": {"doubts": ["ωB97M-V lies 0.37 eV outside the other functionals' range for e⁻ + Co(CO)2(NO)(py) → Co(CO)(NO)(py)⁺ + CO + 2 e⁻ (and over 0.3 eV for 1 more threshold), so the main value is unsure. In smaller compounds of transition metals where it did so, CCSD(T) usually lay towards the others.", "The double hybrid lies 1.00 eV outside the other functionals' range for e⁻ + Co(CO)2(NO)(py) → Co(CO)(NO)(py)⁻ + CO⁺ + e⁻ (and over 0.6 eV for 1 more threshold). Either side may be wrong, as where one determinant describes a species badly.", "In ωB97M-V, Co(CO)2(NO)(py) is a mixture of spins (⟨S²⟩ is 1.14, against 0.00 for a pure singlet), and no energy is corrected for that.", "In ωB97M-V, Co(CO)2(NO)(py)⁺ is a mixture of spins (⟨S²⟩ is 1.51, against 0.75 for a pure doublet), and no energy is corrected for that.", "In ωB97M-V, Co(CO)2(NO)(py)⁻ is a mixture of spins (⟨S²⟩ is 1.38, against 0.75 for a pure doublet), and no energy is corrected for that.", "In ωB97M-V, Co(CO)(NO)(py) is a mixture of spins (⟨S²⟩ is 1.35, against 0.00 for a pure singlet), and no energy is corrected for that.", "In ωB97M-V, Co(CO)(NO)(py)⁺ is a mixture of spins (⟨S²⟩ is 1.62, against 0.75 for a pure doublet), and no energy is corrected for that.", "In ωB97M-V, Co(CO)(NO)(py)⁻ is a mixture of spins (⟨S²⟩ is 2.12, against 0.75 for a pure doublet), and no energy is corrected for that.", "In the reference determinant of B2GP-PLYP-D3(BJ), Co(CO)2(py) is a mixture of spins (⟨S²⟩ is 1.63, against 0.75 for a pure doublet), which makes B2GP-PLYP-D3(BJ) less sure.", "The triplet of Co(CO)2(py)⁻ lies too close to its singlet to be sure of its spin.", "In ωB97M-V, Co(CO)2(py)⁻ is a mixture of spins (⟨S²⟩ is 1.11, against 0.00 for a pure singlet), and no energy is corrected for that.", "In ωB97M-V, Co(CO)2(NO) is a mixture of spins (⟨S²⟩ is 1.17, against 0.00 for a pure singlet), and no energy is corrected for that.", "In ωB97M-V, Co(CO)2(NO)⁺ is a mixture of spins (⟨S²⟩ is 1.47, against 0.75 for a pure doublet), and no energy is corrected for that.", "In ωB97M-V, Co(CO)2(NO)⁻ is a mixture of spins (⟨S²⟩ is 1.39, against 0.75 for a pure doublet), and no energy is corrected for that.", "In ωB97M-V, Co(CO)2(NO)(py)⁺ at the neutral's structure is a mixture of spins (⟨S²⟩ is 1.47, against 0.75 for a pure doublet), and no energy is corrected for that.", "In B2GP-PLYP-D3(BJ), Co(CO)2(NO)(py)⁺ at the neutral's structure slid away from the electronic state that it started in.", "In ωB97M-V, Co(CO)2(NO)(py)⁻ at the neutral's structure is a mixture of spins (⟨S²⟩ is 1.93, against 0.75 for a pure doublet), and no energy is corrected for that.", "In ωB97M-V, Co(CO)2(NO)(py) at the anion's structure is a mixture of spins (⟨S²⟩ is 1.42, against 0.00 for a pure singlet), and no energy is corrected for that.", "In r²SCAN-D4, Co(CO)2(NO)(py) at the anion's structure slid away from the electronic state that it started in."]}, "run_times": ["ωB97X-D3(BJ) relaxations of a neutral species, with its vibrations, and its single points in four functionals and with spin–orbit coupling, and its ions at that structure, its Hartree–Fock orbitals and its dipole in small fields, in PySCF (18 atoms): 2,138 s on 16 vCPUs (AMD EPYC).", "search over the ions' shapes, conformers and spins, with the learned potential OrbMol-v2, 5 runs (7 to 18 atoms): 20 to 112 s each on 4 vCPUs (AMD EPYC).", "ωB97X-D3(BJ) relaxations of a cation, with its vibrations, and its single points in four functionals and with spin–orbit coupling, in PySCF (18 atoms): 2,231 s on 16 vCPUs (Intel Xeon).", "ωB97X-D3(BJ) relaxations of an anion, with its vibrations, and its single points in four functionals and with spin–orbit coupling, in PySCF (18 atoms): 2,478 s on 16 vCPUs (AMD EPYC).", "ωB97X-D3(BJ) relaxations of an anion, with its vibrations, and its single points in four functionals and with spin–orbit coupling, in PySCF (18 atoms): 4,126 s on 32 vCPUs (Intel Xeon).", "ωB97X-D3(BJ) relaxations of a neutral species, with its vibrations, and its single points in four functionals and with spin–orbit coupling, and its ions at that structure, its Hartree–Fock orbitals and its dipole in small fields, in PySCF, 3 runs (7 to 16 atoms): 1,044 to 4,273 s each on 8 vCPUs (AMD EPYC, Intel Xeon).", "ωB97X-D3(BJ) relaxations of a cation, with its vibrations, and its single points in four functionals and with spin–orbit coupling, in PySCF, 3 runs (7 to 16 atoms): 1,093 to 5,074 s each on 8 vCPUs (AMD EPYC, Intel Xeon).", "ωB97X-D3(BJ) relaxations of an anion, with its vibrations, and its single points in four functionals and with spin–orbit coupling, in PySCF, 3 runs (7 to 16 atoms): 1,281 to 5,170 s each on 8 vCPUs (AMD EPYC, Intel Xeon).", "ωB97X-D3(BJ) relaxations of a neutral species, with its vibrations, and its single points in four functionals and with spin–orbit coupling, and its ions at that structure, its Hartree–Fock orbitals and its dipole in small fields, in PySCF, 3 runs (2 to 11 atoms): 21 to 590 s each on 4 vCPUs (AMD EPYC).", "ωB97X-D3(BJ) relaxations of a cation, with its vibrations, and its single points in four functionals and with spin–orbit coupling, in PySCF, 3 runs (2 to 11 atoms): 20 to 1,861 s each on 4 vCPUs (AMD EPYC, Intel Xeon).", "ωB97X-D3(BJ) relaxations of an anion, in PySCF, 2 runs (2 to 11 atoms): 14 to 216 s each on 4 vCPUs (AMD EPYC).", "search over shapes, conformers and spins, with the learned potential OrbMol-v2 (16 atoms): 35 s on 4 vCPUs (AMD EPYC).", "ωB97X-D3(BJ) relaxations of an anion, with its vibrations, and its single points in four functionals and with spin–orbit coupling, in PySCF (2 atoms): 55 s on 4 vCPUs (AMD EPYC).", "a repeat of two charges' ωB97M-V single points, for the orbital between them, in PySCF, 3 runs (18 atoms): 545 to 824 s each on 16 vCPUs (AMD EPYC)."]}